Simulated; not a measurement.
{"formula": "Tl3MnCl5", "space_group": "I4/mcm", "property": "magnetic ground state among collinear orders", "method": {"name": "r²SCAN+U+rVV10 (U = 1.7 eV on Mn)", "program": "dft", "known_error": "On oxides and halides with a U in our tests, it told rightly whether a magnet has a net moment or is an antiferromagnet in 158 of 184, missed measured ordered moments by 0.3 μB on average, and gave an order to 10 of 11 that really have none. Its competing phases and elements may have used any of our builds. Put on one zero, their energies agreed within 0.13 meV per atom in nine of ten, but about one magnetic run in fifty ended in another state."}, "notes": ["The moments are spins alone, and a site's is that within a sphere whose radius is about 0.4 of its atom's shortest bond.", "A label such as Cl2 counts that element's sites, in the structure's order.", "The values with spin–orbit coupling rest on a further run, with no atom moved and the spins started along c. All the others leave it out.", "In our tests on five chlorides and bromides, the gap in r²SCAN with a U was up to 1.5 eV too narrow.", "With spin–orbit coupling a gap in r²SCAN+U+rVV10 is usually too narrow, so it needn't be nearer the real one than the gap without."], "caution": "Some of these results are doubtful; see the notes after them.", "values": {"magnetic_order": "antiferromagnetic", "kind_of_order_is_decided_in_this_method": true, "net_moment_μB_per_formula_unit": 0.0, "site_moments_μB": {"Mn": [4.31, -4.31], "Cl2": [0.03, -0.03]}, "with_spin_orbit": {"sizes_of_spin_moments_μB": {"Mn": 4.31}}, "without_it_on_the_same_k_points": {"sizes_of_spin_moments_μB": {"Mn": 4.31}}, "list_of_orders": [{"order": "the ground state's order (spins opposed in all of the Mn–Mn pairs at 5.78 Å and all at 7.46 Å)", "energy_meV_per_magnetic_atom": -2.0}, {"order": "spins opposed in all of the Mn–Mn pairs at 5.78 Å and none at 7.46 Å", "energy_meV_per_magnetic_atom": -1.6}, {"order": "spins opposed in half of the Mn–Mn pairs at 5.78 Å and all at 7.46 Å", "energy_meV_per_magnetic_atom": -1.1}, {"order": "spins opposed in half of the Mn–Mn pairs at 5.78 Å and half at 7.46 Å", "energy_meV_per_magnetic_atom": -1.0}, {"order": "parallel spins", "energy_meV_per_magnetic_atom": 0}]}, "structure": {"cell": {"a": 8.175, "c": 14.925}, "sites": [["Tl", "4a", 0, 0, 0.25], ["Tl", "8h", 0.1542, 0.6542, 0], ["Mn", "4b", 0, 0.5, 0.25], ["Cl", "4c", 0, 0, 0], ["Cl", "16l", 0.161, 0.661, 0.347]], "relaxed_in": "r²SCAN+U+rVV10 (U = 1.7 eV on Mn)", "starting_structure": "a calculated one from the Alexandria database"}, "ground_state": {"method": "r²SCAN+U+rVV10", "program": "dft", "energy_above_hull_meV_per_atom": 27}, "notes_on_the_results": {"notes": ["By their coarse meshes of k-points, the list's energies can be several meV off.", "Spins are opposed in all of the Mn–Mn pairs at 5.78 Å and in all at 7.46 Å. The spins form alternating (101) layers, 3.6 Å apart.", "This is the lowest state found from seven collinear starts. The list's distances and energies, per Mn, are from rougher runs with fewer k-points, on the structure relaxed from parallel spins. With the full k-points, and relaxed only where that promised a gain, this state lies 1.9 meV per Mn below parallel spins. Relaxing this order promised next to no gain, so its structure is the one to which the parallel start relaxed. The list leaves out further states, from −0.9 up."]}}